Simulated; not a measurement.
{"formula": "La2MnRh3Sn4", "space_group": "P-4m2", "property": "magnetic ground state among collinear orders", "method": {"name": "r²SCAN", "program": "dft", "known_error": "On metals of V to Ni other than oxides and halides in our tests, it told rightly whether a magnet has a net moment or is an antiferromagnet in 82 of 96, made strong magnets' net moments 14% too large on average, and gave moments to 13 of 22 that have no magnetic order. Its competing phases and elements may have used any of our builds. Put on one zero, their energies agreed within 0.13 meV per atom in nine of ten, but about one magnetic run in fifty ended in another state."}, "notes": ["The moments are spins alone, and a site's is that within a sphere whose radius is about 0.4 of its atom's shortest bond.", "A label such as Sn3 counts that element's sites, in the structure's order.", "The values with spin–orbit coupling rest on a further run, with no atom moved and the spins started along c. All the others leave it out.", "Plain r²SCAN's moments in the antiferromagnetic metals that we tested were about right where the measured ones are large, but 1 to 2 μB too high where those are about 2 μB or less. Plain r²SCAN also gives moments, small or large, to many metals that have no magnetic order."], "caution": "Some of these results are doubtful; see the notes after them.", "structure": {"cell": {"a": 4.485, "c": 11.087}, "sites": [["La", "2g", 0, 0.5, 0.2543], ["Mn", "1a", 0, 0, 0], ["Rh", "1b", 0.5, 0.5, 0], ["Rh", "2g", 0, 0.5, 0.6271], ["Sn", "1c", 0.5, 0.5, 0.5], ["Sn", "1d", 0, 0, 0.5], ["Sn", "2g", 0, 0.5, 0.8627]], "relaxed_in": "r²SCAN", "starting_structure": "a calculated one from the Alexandria database"}, "values": {"magnetic_order": "antiferromagnetic", "kind_of_order_is_decided_in_this_method": true, "net_moment_μB_per_formula_unit": 0.0, "site_moments_μB": {"Mn": [3.98, -3.98], "Sn3": [0.05, -0.05, 0.0]}, "with_spin_orbit": {"sizes_of_spin_moments_μB": {"Mn": 3.99}}, "without_it_on_the_same_k_points": {"sizes_of_spin_moments_μB": {"Mn": 3.99}}, "list_of_orders": [{"order": "the ground state's order (spins opposed in half of the Mn–Mn pairs at 4.49 Å and all at 11.05 Å)", "energy_meV_per_magnetic_atom": -32}, {"order": "spins opposed in half of the Mn–Mn pairs at 4.49 Å and none at 11.05 Å", "energy_meV_per_magnetic_atom": -27}, {"order": "parallel spins", "energy_meV_per_magnetic_atom": 0}, {"order": "spins opposed in none of the Mn–Mn pairs at 4.49 Å and all at 11.05 Å", "energy_meV_per_magnetic_atom": 12.7}, {"order": "spins opposed in all of the Mn–Mn pairs at 4.49 Å and all at 11.05 Å", "energy_meV_per_magnetic_atom": 70}]}, "ground_state": {"method": "r²SCAN", "program": "dft", "energy_above_hull_meV_per_atom": 55}, "notes_on_the_results": {"notes": ["By their coarse meshes of k-points, the list's energies can be several meV off.", "Spins are opposed in half of the Mn–Mn pairs at 4.48 Å and in all at 6.34 Å. The spins form alternating (101) layers, 4.2 Å apart.", "This is the lowest state found from six collinear starts. The list's distances and energies, per Mn, are from rougher runs with fewer k-points, on the structure relaxed from parallel spins. With the two compared states relaxed and with the full k-points, this state lies 34 meV per Mn below parallel spins. The list leaves out further states, from +77 up."]}}